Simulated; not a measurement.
{"formula": "Pd6PtBi2", "space_group": "C2/m", "property": "Bader charges", "method": {"name": "r²SCAN, with Bader's analysis of the density", "program": "our DFT code", "known_error": "In our tests on over 100 crystals, our DFT code's and VASP's mean charges of an element differed by 0.01 e in the median, and by about 0.3 e at most, in perchlorates, where our DFT code's match a calculation with all the electrons."}, "notes": ["A Bader charge is not an oxidation state: in a salt it's usually smaller, and in an alloy it also counts how the atoms share the space.", "Our own script averages the atoms' charges, and gives any maximum of the density on a bond between two like atoms of a non-metal or metalloid to those atoms.", "Electrons between the atoms, as in an electride, count as an atom's unless the density has a maximum there.", "The values leave out spin–orbit coupling."], "values": {"mean_charges_e": {"Pd": -0.16, "Pt": -0.48, "Bi": 0.72}, "mean_basin_volumes_Å3": {"Pd": 16.3, "Pt": 19.0, "Bi": 18.5}}, "structure": {"cell": {"a": 8.866, "b": 4.196, "c": 8.581, "beta": 105.67}, "sites": [["Pd", "4i", -0.0001, 0, 0.3358], ["Pd", "4i", 0.3329, 0, 0.1083], ["Pd", "4i", 0.3395, 0, 0.4486], ["Pt", "2a", 0, 0, 0], ["Bi", "4i", 0.3297, 0, 0.7699]], "relaxed_in": "r²SCAN", "starting_structure": "a calculated one from the Alexandria database"}, "ground_state": {"method": "r²SCAN", "program": "our DFT code", "energy_above_hull_meV_per_atom": 32, "magnetic_order": "none"}, "run_times": {"this_property": ["Our DFT code, r²SCAN single point with Bader charges (9 atoms, 576 k-points): 17 s on 16 vCPUs (AMD EPYC)."]}}